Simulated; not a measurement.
{"formula": "Ca3Ni7B2", "space_group": "R-3m", "property": "Seebeck coefficient against doping and temperature", "of": {"carriers": "holes"}, "method": {"name": "Boltzmann equation at a constant relaxation time, on HSE06's bands with spin–orbit coupling, as our own script fitted them to its levels and r²SCAN's", "program": "The DFT code and BoltzTraP2 26.3.1", "known_error": "In our tests on five undoped semimetals at 300 K, it had the wrong sign in two, and missed the measured coefficients by 8 to 79 μV/K, while it gave another, Fe₂VAl, a false gap of about 1 eV. In later tests with the DFT code on ScAs and WSi₂, whose bands overlap by over 1 eV, it had the right signs, and missed their small coefficients by up to 7 μV/K. Our only test on a doped crystal whose bands overlap by over 0.1 eV in r²SCAN was Cu₃SbSe₄, which is really a semiconductor, and there it missed measured coefficients by up to 370 μV/K."}, "notes": ["BoltzTraP2 interpolated the bands from 747 k-points that symmetry leaves distinct, and misses further points near the edges by about 9 meV.", "Each mass is that of one parabolic band with as many holes and the same conductivity or Seebeck coefficient. Those are of the holes alone, and count the undoped crystal's own among them.", "The values without an axis are for grains of all orientations side by side.", "While one sign of carrier conducts, the coefficient depends on how the relaxation time changes with energy, and not on its length. The second set of values has scattering in proportion to the density of states, which in doped crystals missed measurements by more, nearly always falling short, and sometimes had the wrong sign. Among undoped semimetals it had the measured sign in CoSi, NbP, NbAs, TaAs and ScAs, but on r²SCAN's bands not in Fe₂VAl.", "Doping only moves the Fermi level in the static crystal's bands, which is crude at 10²¹ per cm³. Phonon drag and polarons are left out, and whether the crystal can be so doped or so heated isn't calculated."], "caution": "Some of these results are doubtful; see the notes after them.", "values": {"net_doping_per_cm3": [1e+18, 1e+19, 1e+20, 1e+21], "seebeck_coefficient_microvolt_per_K": {"300 K": [-26, -26, -24, 10], "600 K": [-29, -29, -26, 6], "900 K": [-23, -23, -21, 3]}, "seebeck_coefficient_with_scattering_by_density_of_states_microvolt_per_K": {"300 K": [0, 0, 1, 9], "600 K": [5, 5, 6, 13], "900 K": [7, 7, 8, 10]}, "seebeck_coefficient_by_axis_microvolt_per_K": {"a": {"300 K": [-21, -21, -19, 10], "600 K": [-21, -21, -19, 8], "900 K": [-15, -15, -14, 7]}, "c": {"300 K": [-32, -31, -30, 10], "600 K": [-38, -38, -35, 4], "900 K": [-32, -32, -30, -2]}}, "conductivity_over_relaxation_time_1e18_per_ohm_m_s": {"300 K": [120, 120, 110, 100], "600 K": [120, 120, 120, 110], "900 K": [130, 130, 130, 130]}, "conductivity_over_relaxation_time_by_axis_1e18_per_ohm_m_s": {"a": {"300 K": [94, 94, 92, 88], "600 K": [100, 100, 99, 95], "900 K": [110, 110, 110, 100]}, "c": {"300 K": [160, 160, 150, 130], "600 K": [170, 170, 170, 150], "900 K": [190, 190, 190, 170]}}, "undoped_seebeck_coefficient_microvolt_per_K": {"300 K": -26, "600 K": -29, "900 K": -23}, "undoped_seebeck_coefficient_with_scattering_by_density_of_states_microvolt_per_K": {"300 K": 0, "600 K": 5, "900 K": 7}, "undoped_seebeck_coefficient_by_axis_microvolt_per_K": {"a": {"300 K": -21, "600 K": -21, "900 K": -15}, "c": {"300 K": -32, "600 K": -38, "900 K": -32}}, "undoped_conductivity_over_relaxation_time_1e18_per_ohm_m_s": {"300 K": 120, "600 K": 120, "900 K": 130}, "undoped_conductivity_over_relaxation_time_by_axis_1e18_per_ohm_m_s": {"a": {"300 K": 95, "600 K": 100, "900 K": 110}, "c": {"300 K": 160, "600 K": 170, "900 K": 190}}, "undoped_carriers_of_each_sign_per_cm3": {"300 K": 7e+20, "600 K": 8e+20, "900 K": 9.5e+20}, "fermi_level_below_the_valence_band_top_eV": {"300 K": [0.32, 0.33, 0.33, 0.43], "600 K": [0.33, 0.33, 0.34, 0.43], "900 K": [0.34, 0.34, 0.35, 0.43]}, "conductivity_mass_in_electron_masses": {"300 K": [0.55, 0.55, 0.56, 0.53], "600 K": [0.53, 0.53, 0.53, 0.52], "900 K": [0.53, 0.53, 0.53, 0.54]}, "seebeck_mass_in_electron_masses": {"300 K": [0.95, 0.95, 1.0, 1.9], "600 K": [1.3, 1.3, 1.3, 1.6], "900 K": [1.3, 1.3, 1.4, 1.5]}, "highest_power_factor_over_relaxation_time_1e10_W_per_m_K2_s": {"300 K": 1.0, "600 K": 0.46, "900 K": 0.11}, "doping_at_that_power_factor_per_cm3": {"300 K": 1e+21, "600 K": 1e+21, "900 K": 1e+21}, "seebeck_coefficient_at_that_power_factor_microvolt_per_K": {"300 K": 10, "600 K": 6, "900 K": 3}, "overlap_of_these_bands_eV": 0.64}, "structure": {"cell": {"a": 5.101, "c": 21.094}, "sites": [["Ca", "3a", 0, 0, 0], ["Ca", "6c", 0, 0, 0.1451], ["Ni", "3b", 0, 0, 0.5], ["Ni", "18h", 0.1624, 0.8376, 0.3979], ["B", "6c", 0, 0, 0.3304]], "relaxed_in": "r²SCAN", "starting_structure": "a measured one from the Crystallography Open Database"}, "ground_state": {"method": "r²SCAN", "program": "dft", "energy_above_hull_meV_per_atom": 0, "magnetic_order": "none"}, "notes_on_the_results": {"notes": ["The bands are r²SCAN's, corrected by a fit to HSE06's own levels at 59 k-points. Near the edges the fit misses a point that is left out of it by about 27 meV, on average.", "The bands have an overlap of 0.64 eV, against an overlap of 0.43 eV in r²SCAN with spin–orbit coupling. A narrow gap or an overlap can change much with the method, and these results with it. HSE06 was made self-consistent on a thin k-mesh, which can widen a narrow gap by about 0.05 eV.", "Within 0.3 eV of their top, the valence bands have maxima at a point near k = (0, 0, 0.75) (2 valleys). Here k is in the reciprocal axes of the conventional cell. Near the valence band's top the fit misses one of HSE06's own levels by 34 meV, so a valley there may be only the fit's, and the holes' masses and coefficients may be well off. Valleys with a barrier of under 15 meV between them count as one.", "If the real crystal has a gap, even HSE06 may leave it too narrow or closed, since the structure was relaxed without one, which can move the bonds that set it.", "The undoped crystal's own electrons and holes change the coefficient by 10 μV/K or more up to 10²¹ per cm³ at 300 K, up to 10²¹ at 600 K and up to 10²¹ at 900 K, and the second set's often at heavier doping and lower temperature too. Those values, of which some even have their sign reversed, hang on the overlap, and on giving electrons and holes the same relaxation time.", "The undoped values hang on the overlap, and the coefficient above all on the assumption that electrons and holes have the same relaxation time. At 600 and 900 K the two sets disagree even in its sign, so the bands alone don't settle it.", "The highest power factor is sought among the dopings of 10¹⁷ to 10²¹ per cm³ that give the coefficient the carriers' own sign, and leave the Fermi level within 0.5 eV of the overlap. At 300, 600 and 900 K it is still rising at one of those limits. At 300, 600 and 900 K its coefficient is under 100 μV/K in size, so the carriers' own conduction of heat would leave a poor thermoelectric."]}, "run_times": {"this_property": ["r²SCAN+SOC single point with band energies, 13 runs (12 atoms, 320 k-points): from 20 s (bands at 5 k-points) to 55 s (bands at 87 k-points) on 16 vCPUs (AMD EPYC), summing to 7.9 min.", "Gaussian-process model of a hybrid's correction to the bands, 5 runs: 2 to 4 s each on 4 vCPUs (AMD EPYC), summing to 15 s.", "HSE06+SOC single point with band energies, 5 runs (12 atoms, 25 k-points, light settings): from 6.3 min (bands at 9 k-points) to 8.7 min (bands at 12 k-points) on 16 vCPUs (AMD EPYC), summing to 37 min.", "BoltzTraP2, band interpolation and Boltzmann transport (12 atoms, 17 bands, 747 irreducible k-points): 40 s on 4 vCPUs (AMD EPYC).", "BoltzTraP2, band interpolation and search for valleys (12 atoms, 17 bands, 747 irreducible k-points): 27 s on 4 vCPUs (AMD EPYC).", "Together these used 12 vCPU-hours."]}}